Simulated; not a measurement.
{"formula": "LaTaPt2Sn2", "space_group": "Pmn2_1", "property": "Bader charges", "method": {"name": "r²SCAN, with Bader's analysis of the density", "program": "our DFT code", "known_error": "In our tests on over 100 crystals, our DFT code's and VASP's mean charges of an element differed by 0.01 e in the median, and by about 0.3 e at most, in perchlorates, where our DFT code's match a calculation with all the electrons."}, "notes": ["Sites are numbered by element in the order of the structure's list, and are given only where an element's atoms differ by 0.05 e or more.", "A Bader charge is not an oxidation state: in a salt it's usually smaller, and in an alloy it also counts how the atoms share the space.", "Our own script averages the atoms' charges, and gives any maximum of the density on a bond between two like atoms of a non-metal or metalloid to those atoms.", "The values leave out spin–orbit coupling.", "The remaining notes are on the crystal's structure and ground state.", "In an intermetallic compound, boride, carbide or silicide of a transition metal, the gap in r²SCAN can be too wide as well as too narrow."], "values": {"mean_charges_e": {"La": 1.53, "Ta": 1.55, "Pt": -1.67, "Sn": 0.13}, "charges_of_unlike_sites_e": {"Pt1": -1.74, "Pt2": -1.61, "Sn1": -0.04, "Sn2": 0.31}, "mean_basin_volumes_Å3": {"La": 22.0, "Ta": 16.3, "Pt": 26.6, "Sn": 24.5}}, "structure": {"cell": {"a": 4.542, "b": 9.38, "c": 6.595}, "sites": [["La", "2a", 0, 0.1172, 0], ["Ta", "2a", 0, 0.6151, 0.002], ["Pt", "2a", 0, 0.3974, 0.7363], ["Pt", "2a", 0, 0.8329, 0.7783], ["Sn", "2a", 0, 0.1483, 0.5076], ["Sn", "2a", 0, 0.6197, 0.4832]], "relaxed_in": "r²SCAN", "starting_structure": "a calculated one from the Open Quantum Materials Database"}, "ground_state": {"method": "r²SCAN", "program": "our DFT code", "energy_above_hull_meV_per_atom": 44, "magnetic_order": "none"}, "run_times": {"this_property": ["Our DFT code, r²SCAN single point with Bader charges (12 atoms, 140 k-points): 52 s on 4 vCPUs (Intel Xeon)."]}}